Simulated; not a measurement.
{"formula": "Rb2Na2CeSe4", "space_group": "C2/m", "property": "point defect", "of": {"defect": "Se vacancy", "site_is_one_of": [["Se", "4i", 0.1884, 0, 0.1834], ["Se", "4i", 0.4954, 0, 0.2337]]}, "method": {"name": "r²SCAN+rVV10 supercell at one k-point, searched from several starting structures in PBEsol, corrected for its size, and set against HSE06's band edges", "program": "VASP 6.6.1, with our DFT code for the band edges and the permittivity, and pydefect 0.10.1 for the correction", "known_error": "Seven anion vacancies' levels were 0.6 eV from measured ones on average; formation energies were 0.5 eV off for Schottky and Frenkel pairs, nearly all in halides, and a like calculation of neutral oxygen vacancies was 0.8 eV off."}, "notes": ["Charges from +2 to 0 were calculated, in a supercell of 54 atoms whose images lie 11.3 Å apart. There, at one mean-value k-point, away from Γ, VASP relaxed six defect structures with PBEsol, and then, with r²SCAN+rVV10, the best at each charge that the defect held. A relaxation stops, often at its first step in the second functional, once it is predicted to gain under 4 meV more in the first or 8 meV in the second, and that gain is counted. One that runs out of steps may have up to 50 meV left. The size correction (after Kumagai and Oba) uses a static permittivity of 8.2 to 16.1 by axis.", "The remaining notes are on the crystal's structure and ground state.", "r²SCAN leaves the 4f electron of trivalent Ce at the Fermi level, which can make an insulator a metal. A partly filled 4f shell has several states in r²SCAN, and a calculation can end in one that is up to 0.1 eV per atom above the lowest."], "caution": "Some of these results are doubtful; see the notes after them.", "structure": {"cell": {"a": 16.296, "b": 4.45, "c": 8.064, "beta": 111.22}, "sites": [["Rb", "4i", 0.1366, 0, 0.5588], ["Na", "4i", 0.3199, 0, 0.0228], ["Ce", "2a", 0, 0, 0], ["Se", "4i", 0.1884, 0, 0.1834], ["Se", "4i", 0.4954, 0, 0.2337]], "relaxed_in": "r²SCAN+rVV10", "starting_structure": "a calculated one from the Alexandria database"}, "values": {"stable_charges": null, "transition_levels": null, "formation_energy_with_fermi_level_at_valence_band_top_eV": null, "formation_energy_with_fermi_level_in_mid_gap_eV": null}, "ground_state": {"method": "r²SCAN+rVV10", "program": "our DFT code", "energy_above_hull_meV_per_atom": 55, "magnetic_order": "none"}, "notes_on_the_results": {"notes": ["The band edges are HSE06's, by our DFT code, 1.7 eV apart. Aligned by the mean electrostatic potential, HSE06's valence-band top lies 0.26 eV below r²SCAN+rVV10's, and its conduction-band bottom 0.45 eV above r²SCAN+rVV10's, whose gap is 1.01 eV with the supercell's settings. Unless it is said below, a deep level stays put while those edges move, so its depth changes by that edge's shift.", "The defect's levels aren't settled, since at a charge of +1 and 0 a run didn't finish or didn't settle.", "The study goes on without counting those runs of the defect, so none of the numbers below is settled. That leaves no calculated state at a charge of 0, though one there may be stable. It may lie far lower, so any formation energy below may be far too high, and any charge beyond those that were calculated is a guess. As the Fermi level rises through the gap, the defect's charge goes from +2 to +1, then 0. (+2/+1) lies 0.66 eV above the valence-band top and 1.07 eV below the conduction-band bottom: its electron traps itself on a single Ce (one with 5 Se neighbours). That comes from the closed shell's own orbital, counted from the band edge, which avoids the self-interaction that spreads such a carrier. This level moves with that edge, so HSE06's shift is no part of its depth. (+1/0) isn't settled: at a charge of 0, a state that holds its electron may be missing. It isn't known whether the defect can turn negative.", "At a charge of +2, its nearest Na (at first 2.75 Å away) moves about 0.05 Å inwards, and its 2 nearest Ce (at first 2.93 Å away) move about 0.3 Å outwards. At a charge of +1 the defect has the trapped electron. 91% of its orbital is on one Ce. The Ce's 5 bonds to Se, of 2.75 to 2.90 Å, lengthen by between 0.05 and 0.11 Å.", "Formation energy, not settled: 1.54 eV with the Fermi level in mid-gap (0.02 eV at the valence-band top and 2.19 eV or less at the conduction-band bottom), under the conditions of growth that favour the defect most, with a chemical potential, counted from the element at 0 K, of −0.52 eV for Se, in equilibrium with solid RbNaSe (structure by analogy), solid Rb₃NaCe₂Se₆ from Alexandria and solid RbCeSe₂ from the Materials Project. Under the conditions that favour it least, it costs 0.15 eV more. These energies put the crystal 55 meV per atom above its competing phases of other formulas, so it is taken as level with them, which narrows the chemical potentials' range or fixes them.", "At a charge of +1 the defect can capture a hole from the valence-band top, which frees 0.66 eV. Its luminescence isn't settled, since its levels aren't, so these numbers are only for information. The atoms then move, by 2.0 amu^½ Å in mass-weighted distance, and give 0.30 eV to phonons, so the emission peaks at 0.35 eV. Of that relaxation, 0.16 eV is the correction for the cell's size, mostly for the ions' polarisation beyond it. The motion and its forces are only those within the cell. By the forces that set off that motion, the phonons' mean energy is 20 meV, and so the Huang–Rhys factor is 15. That makes the band 0.18 eV wide at half its height in the cold, and 0.30 eV at 300 K. The two states' parabolas cross 0.10 eV up, which is the classical barrier to capture without light. Any error in HSE06's gap passes into these energies.", "At a charge of +1 and 0 at least one starting structure didn't settle, or rearranged the whole cell, and is left out. It didn't settle on every site, so a lower one may have been missed. Much of the conduction-band bottom lies on Ce, whose 4f levels r²SCAN+rVV10 misplaces, so the defect's levels are less sure than usual.", "The remaining notes are on the crystal's structure and ground state.", "At its size, the gap in r²SCAN+rVV10 is typically 20 to 40% too narrow, by our tests, and can be under half the real one.", "Its Ce comes out tetravalent, with no moment, which is doubtful in a compound without N, O, F or Cl: in our tests Ce was trivalent in all 30 such compounds that had a gap and a measured structure, though most of their formulas ask for that. So the real crystal, if it exists, may have moments on Ce, and then a narrower gap or none, whatever the method's usual error."]}, "run_times": {"this_property": ["Our DFT code, r²SCAN single point, 2 runs (9 atoms): 9 s (36 k-points) and 19 s (144 k-points) on 4 vCPUs (Intel Xeon).", "Our DFT code, r²SCAN single point with band energies, 3 runs (9 atoms): from 13 s (80 k-points, bands at 4 k-points) to 22 s (36 k-points, bands at 85 k-points) on 4 vCPUs (Intel Xeon), summing to 51 s.", "Our DFT code, HSE06 single point with band energies (9 atoms, 72 k-points, bands at 1 k-point): 2.7 min on 16 vCPUs (Intel Xeon).", "Our DFT code, r²SCAN DFPT Γ-point phonons, permittivity and Born charges with their ground state (9 atoms, 80 k-points, 80-point k-mesh for the field's response in a reduced basis, 480-point k-mesh for the sum of the electric susceptibility): 11 min on 16 vCPUs (Intel Xeon).", "pydefect, finite-size charge corrections, 7 runs: 2 to 4 s each on 4 vCPUs, summing to 21 s.", "Its runs, timed or not, include those on the perfect crystal, and any on an element, but not those behind its hull of competing phases."]}}